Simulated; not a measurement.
{"formula": "LaNbO4", "space_group": "C2/c", "property": "infrared spectrum", "method": {"name": "r²SCAN, from the harmonic vibrations at Γ and the Born charges", "program": "dft", "known_error": "In our tests of r²SCAN on 200 measured infrared and Raman lines of 41 crystals, half of the frequencies were within 1.6% and nine in ten within 7%, soft ones worst, but no intensity was compared with a measurement."}, "notes": ["By symmetry, the optical modes are 8Ag + 10Bg, seen in Raman spectra alone; and 7Au + 8Bu, seen in infrared spectra alone.", "The lines are at their harmonic, transverse frequencies. Stability away from Γ wasn't calculated. Only some are described one by one, mostly the strongest. Intensities are areas, averaged over directions and for a mole of the formula as it's written. A relative one has the largest as 100, and is null where symmetry forbids the line. Brackets give the direction of the field that is absorbed. Only the main shares of the kinetic energy are given. A line with no motion named may still stretch bonds.", "The remaining notes are on the crystal's structure and ground state.", "In a wide-gap oxide of Ti, V, Nb, Ta, Mo or W, the gap in r²SCAN is typically 0 to 15% below the measured edge of absorption, by our tests."], "caution": "Some of these results are doubtful; see the notes after them.", "values": {"infrared_active_lines": 15, "strongest_line_cm-1": 596, "its_intensity_km_per_mol": 1719, "total_intensity_km_per_mol": 6780, "highest_polar_longitudinal_frequency_cm-1": 827, "lines": [{"frequency_cm-1": 92, "symmetry": "Bu (⊥ b)", "relative_intensity": 24, "raman_active": false, "kinetic_energy": "O 86%", "motion": "bends NbO₄ groups"}, {"frequency_cm-1": 199, "symmetry": "Bu (⊥ b)", "relative_intensity": 13, "raman_active": false, "kinetic_energy": "La 36%, O 34%, Nb 30%"}, {"frequency_cm-1": 214, "symmetry": "Au (∥ b)", "relative_intensity": 19, "raman_active": false, "kinetic_energy": "O 92%", "motion": "bends NbO₄ groups"}, {"frequency_cm-1": 310, "symmetry": "Bu (⊥ b)", "relative_intensity": 15, "raman_active": false, "kinetic_energy": "O 94%", "motion": "stretches La–O"}, {"frequency_cm-1": 343, "symmetry": "Bu (⊥ b)", "relative_intensity": 17, "raman_active": false, "kinetic_energy": "O 90%", "motion": "stretches La–O"}, {"frequency_cm-1": 415, "symmetry": "Au (∥ b)", "relative_intensity": 20, "raman_active": false, "kinetic_energy": "O 93%", "motion": "bends NbO₄ groups"}, {"frequency_cm-1": 596, "symmetry": "Bu (⊥ b)", "relative_intensity": 100, "raman_active": false, "kinetic_energy": "O 74%, Nb 26%", "motion": "stretches Nb–O antisymmetrically"}, {"frequency_cm-1": 621, "symmetry": "Au (∥ b)", "relative_intensity": 62, "raman_active": false, "kinetic_energy": "O 86%", "motion": "stretches Nb–O antisymmetrically"}, {"frequency_cm-1": 647, "symmetry": "Bu (⊥ b)", "relative_intensity": 92, "raman_active": false, "kinetic_energy": "O 80%, Nb 20%", "motion": "stretches Nb–O antisymmetrically"}, {"frequency_cm-1": 803, "symmetry": "Ag", "relative_intensity": null, "raman_active": true, "kinetic_energy": "O 97%", "motion": "stretches Nb–O symmetrically"}], "all_absorbing_lines_cm-1": [92, 151, 159, 177, 199, 214, 258, 310, 343, 415, 494, 596, 621, 647, 789], "their_relative_intensities": [24, 5, 12, 8, 13, 19, 1, 15, 17, 20, 2, 100, 62, 92, 5]}, "structure": {"cell": {"a": 7.4, "b": 11.562, "c": 5.24, "beta": 131.51}, "sites": [["La", "4e", 0, 0.1287, 0.25], ["Nb", "4e", 0, 0.6069, 0.25], ["O", "8f", 0.1496, 0.2949, 0.6601], ["O", "8f", 0.2385, 0.4665, 0.1791]], "relaxed_in": "r²SCAN", "starting_structure": "a measured one from the Crystallography Open Database"}, "measured": ["The measured highest Raman-active phonon that isn't an LO mode is 803 cm⁻¹, at room temperature, by Raman spectroscopy, on a polycrystal (Kumar et al., arXiv:2307.00454, 2023).", "A measured frequency includes anharmonicity, which a harmonic one leaves out, and a mode that the measurement doesn't see can lie higher."], "ground_state": {"method": "r²SCAN", "program": "dft", "energy_above_hull_meV_per_atom": 0, "magnetic_order": "none"}, "notes_on_the_results": {"notes": ["The second strongest line, at 647 cm⁻¹, is 92% as strong as the strongest, so a small error could make them change places.", "The Born charges, as means over directions and each element's atoms, are 4.58 for La, 5.29 for Nb and −2.47 for O."]}, "run_times": {"this_property": ["r²SCAN DFPT Γ-point phonons, permittivity and Born charges with their ground state (12 atoms, 60 k-points, 96-point k-mesh for the field's response in a reduced basis): 3.0 min on 16 vCPUs (AMD EPYC)."]}}